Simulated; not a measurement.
{"formula": "HfZrSeS5", "space_group": "Pm", "property": "Seebeck coefficient against doping and temperature", "of": {"carriers": "electrons"}, "method": {"name": "Boltzmann equation at a constant relaxation time, on r²SCAN's bands with spin–orbit coupling and without rVV10", "program": "The DFT code and BoltzTraP2 26.3.1", "known_error": "In our only tests with gaps over 1 eV in r²SCAN, on three oxides and TiCoSb, whose gaps reach 2.2 eV, it fell short of all 14 measured coefficients, typically by a third. Our checks add no k-points between the lines that a note describes, so a value can occasionally be off by several times what they show, above all where many bands cross near an edge, as in a supercell."}, "notes": ["Each mass is that of one parabolic band with as many electrons and the same conductivity or Seebeck coefficient. Those are of the electrons alone, and count the undoped crystal's own among them.", "While one sign of carrier conducts, the coefficient depends on how the relaxation time changes with energy, and not on its length. The second set of values has scattering in proportion to the density of states, which in doped crystals missed measurements by more, nearly always falling short, and sometimes had the wrong sign.", "The highest power factor is sought among the dopings of 10¹⁷ to 10²¹ per cm³ that give the coefficient the carriers' own sign, and leave the Fermi level within 0.5 eV of the gap.", "Doping only moves the Fermi level in the static crystal's bands, which is crude at 10²¹ per cm³. Phonon drag and polarons are left out, and whether the crystal can be so doped or so heated isn't calculated.", "The remaining notes are on the crystal's structure and ground state.", "The gap in r²SCAN+rVV10 is typically 20 to 30% too narrow, by our tests."], "caution": "Some of these results are doubtful; see the notes after them.", "structure": {"cell": {"a": 5.131, "b": 3.636, "c": 9.22, "beta": 97.88}, "sites": [["Hf", "1a", 0, 0, 0], ["Zr", "1b", 0.4267, 0.5, 0.6975], ["Se", "1a", 0.1695, 0, 0.504], ["S", "1a", 0.4755, 0, 0.9024], ["S", "1a", 0.6064, 0, 0.5358], ["S", "1b", 0.246, 0.5, 0.1679], ["S", "1b", 0.8415, 0.5, 0.171], ["S", "1b", 0.9516, 0.5, 0.7989]], "relaxed_in": "r²SCAN+rVV10", "starting_structure": "a calculated one, made by putting other elements into a structure from the Materials Project or the Crystallography Open Database and relaxing it with the learned potential PET-OMat"}, "values": {"net_doping_per_cm3": [1e+18, 1e+19, 1e+20, 1e+21], "seebeck_coefficient_microvolt_per_K": {"300 K": [-566, -370, -187, -52], "600 K": [-660, -462, -268, -94], "900 K": [-696, -509, -312, -126]}, "seebeck_coefficient_with_scattering_by_density_of_states_microvolt_per_K": {"300 K": [-501, -307, -138, -41], "600 K": [-611, -414, -225, -71], "900 K": [-658, -468, -273, -97]}, "seebeck_coefficient_by_axis_microvolt_per_K": {"best conducting": {"300 K": [-567, -371, -191, -55], "600 K": [-668, -470, -276, -99], "900 K": [-712, -516, -319, -130]}, "second": {"300 K": [-572, -374, -184, -44], "600 K": [-651, -453, -257, -85], "900 K": [-667, -497, -300, -118]}, "third": {"300 K": [-518, -320, -128, 17], "600 K": [-578, -380, -182, -5], "900 K": [-593, -418, -220, -45]}}, "conductivity_over_relaxation_time_1e18_per_ohm_m_s": {"300 K": [0.052, 0.51, 5.0, 49], "600 K": [0.05, 0.49, 4.9, 47], "900 K": [0.049, 0.48, 4.8, 46]}, "conductivity_over_relaxation_time_by_axis_1e18_per_ohm_m_s": {"best conducting": {"300 K": [0.098, 0.98, 9.5, 100], "600 K": [0.098, 0.98, 9.8, 100], "900 K": [0.1, 0.98, 9.9, 98]}, "second": {"300 K": [0.05, 0.5, 5.0, 41], "600 K": [0.047, 0.47, 4.6, 40], "900 K": [0.044, 0.43, 4.3, 38]}, "third": {"300 K": [0.0066, 0.065, 0.54, 1.0], "600 K": [0.0037, 0.037, 0.32, 1.0], "900 K": [0.0025, 0.024, 0.22, 0.94]}}, "undoped_seebeck_coefficient_microvolt_per_K": {"600 K": -365, "900 K": -311}, "undoped_seebeck_coefficient_with_scattering_by_density_of_states_microvolt_per_K": {"600 K": -493, "900 K": -396}, "undoped_seebeck_coefficient_by_axis_microvolt_per_K": {"best conducting": {"600 K": 270, "900 K": 171}, "second": {"600 K": -1115, "900 K": -822}, "third": {"600 K": 91, "900 K": 129}}, "undoped_conductivity_over_relaxation_time_1e18_per_ohm_m_s": {"600 K": 7.1e-05, "900 K": 0.0075}, "undoped_conductivity_over_relaxation_time_by_axis_1e18_per_ohm_m_s": {"best conducting": {"600 K": 0.00011, "900 K": 0.011}, "second": {"600 K": 9.6e-05, "900 K": 0.011}, "third": {"600 K": 7.3e-06, "900 K": 0.00057}}, "undoped_carriers_of_each_sign_per_cm3": {"600 K": 920000000000000.0, "900 K": 1.1e+17}, "fermi_level_above_the_conduction_band_bottom_eV": {"300 K": [-0.1, -0.04, 0.03, 0.2], "600 K": [-0.26, -0.14, -0.01, 0.19], "900 K": [-0.44, -0.26, -0.08, 0.17]}, "conductivity_mass_in_electron_masses": {"300 K": [0.55, 0.55, 0.56, 0.58], "600 K": [0.57, 0.57, 0.57, 0.59], "900 K": [0.59, 0.59, 0.59, 0.62]}, "seebeck_mass_in_electron_masses": {"300 K": [1.8, 1.8, 1.8, 1.7], "600 K": [1.8, 1.8, 1.8, 1.7], "900 K": [1.7, 1.7, 1.7, 1.6]}, "highest_power_factor_over_relaxation_time_1e10_W_per_m_K2_s": {"300 K": 20, "600 K": 49, "900 K": 76}, "doping_at_that_power_factor_per_cm3": {"300 K": 3e+20, "600 K": 4e+20, "900 K": 6e+20}, "seebeck_coefficient_at_that_power_factor_microvolt_per_K": {"300 K": -123, "600 K": -150, "900 K": -161}, "gap_of_these_bands_eV": 1.26}, "ground_state": {"method": "r²SCAN+rVV10", "program": "dft", "energy_above_hull_meV_per_atom": 10, "magnetic_order": "none"}, "notes_on_the_results": {"notes": ["The undoped crystal's own electrons and holes change the coefficient by 10 μV/K or more up to 10¹⁸ per cm³ at 900 K, and the second set's often at heavier doping and lower temperature too. Those values hang on the gap, and on giving electrons and holes the same relaxation time. r²SCAN usually makes a gap too narrow. HSE06 gives these bands a gap of 1.76 eV.", "The bands have a gap of 1.26 eV, against a gap of 1.28 eV without spin–orbit coupling.", "Within 0.3 eV of their bottom, the conduction bands have minima at the zone-boundary point k = (0.5, 0, −0.5) (one valley) and at the zone-boundary point k = (0, 0, 0.5) (one valley, 0.01 eV higher). Here k is in the reciprocal axes of the conventional cell. Valleys with a barrier of under 15 meV between them count as one. Where two bands cross, the interpolation can make the crossing look like a valley.", "The sums count the calculated bands' states within 1.2 eV of the band edges, with BoltzTraP2's limit on the Fermi function's argument (fd._FD_XMAX) set to 60. For the second set, our script finds the mean squared velocity at each energy in bins of 0.005 meV, on up to eight randomly shifted k-meshes.", "BoltzTraP2 interpolated the bands from 1,604 k-points that symmetry leaves distinct, and misses further points near the edges by about 1 meV. The crystal's lattice planes lie up to 9.1 Å apart, so each k-point near a band edge was put on a line of 16 across the zone, at right angles to those planes. As a check, the sums were repeated with lines of half as many, and with a Fourier series that is smoother from one line to the next, each time with other random shifts. That changes the given tables of Seebeck coefficients and conductivities by 1% or less, with a coefficient's size taken as at least 86 μV/K and at most 500.", "The undoped values hang on the gap, and the coefficient above all on the assumption that electrons and holes have the same relaxation time. At 600 K they hold only for a perfect crystal, since a real one's defects can outnumber so few carriers. At 300 K so few carriers cross the gap that they aren't given.", "The values without an axis are for grains of all orientations side by side. In so low a symmetry the axes are the conductivity's principal ones, which are found anew at each doping and temperature. It can conduct under 5% as well along the third as it does at best, so the coefficient there is of little use, and a few carriers of the other sign can set it.", "The remaining notes are on the crystal's structure and ground state.", "The crystal's relaxation moved far from the starting structure."]}, "run_times": {"this_property": ["r²SCAN single point, 2 runs (8 atoms): 8 s (60 k-points) and 24 s (224 k-points) on 4 vCPUs (AMD EPYC).", "r²SCAN single point with band energies, 3 runs (8 atoms, 60 k-points): from 12 s (bands at 30 k-points) to 32 s (bands at 136 k-points) on 4 vCPUs (AMD EPYC), summing to 57 s.", "r²SCAN+SOC single point with band energies, 3 runs (8 atoms, 60 k-points): from 10 s (bands at 72 k-points) to 59 s (bands at 220 k-points) on 16 vCPUs, summing to 2.0 min.", "r²SCAN+SOC single point with band energies, 5 runs (8 atoms, 60 k-points): from 2.7 min (bands at 220 k-points) to 3.5 min (bands at 219 k-points) on 4 vCPUs (Intel Xeon), summing to 15 min.", "BoltzTraP2, band interpolation and Boltzmann transport, 3 runs (8 atoms, 22 bands): from 28 s (820 irreducible k-points) to 41 s (1,604 irreducible k-points) on 4 vCPUs (AMD EPYC), summing to 1.7 min.", "BoltzTraP2, band interpolation and search for valleys (8 atoms, 22 bands, 512 irreducible k-points): 5 s on 4 vCPUs (AMD EPYC).", "Together these used 1.8 vCPU-hours."]}}